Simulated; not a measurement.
{"formula": "Ag2SO4", "space_group": "Fddd", "property": "point defect", "of": {"defect": "Cd on Ag's site"}, "method": {"name": "HSE06 supercell at one k-point, with the atoms held where r²SCAN left them after a search in PBEsol, and corrected for its size", "program": "VASP 6.6.1, with our DFT code for the band gap and the permittivities, and pydefect 0.10.1 for the correction", "known_error": "Twenty donors' levels were 0.13 eV from measured ones on average, but the eight deeper than 0.1 eV were 0.3 off and the worst 1.2."}, "notes": ["Charges from +1 to −1 were calculated, in a supercell of 56 atoms whose images lie 10.0 Å apart. There, at one mean-value k-point, away from Γ, VASP relaxed eleven defect structures with PBEsol, and then, with r²SCAN, the best at each charge that the defect held. A relaxation stops, often at its first step in the second functional, once it is predicted to gain under 4 meV more in the first or 8 meV in the second, and that gain is counted. One that runs out of steps may have up to 50 meV left. The size correction (after Kumagai and Oba) uses a static permittivity of 6.1 to 15.6 by axis.", "Only the nearest neighbours are listed, so longer bonds may be left out.", "The remaining notes are on the crystal's structure and ground state.", "r²SCAN puts Cu's and Ag's filled d levels too high, so such a compound's gap is typically 0.8 to 1.5 eV too narrow, and can close."], "caution": "Some of these results are doubtful; see the notes after them.", "structure": {"origin_choice": 2, "cell": {"a": 5.573, "b": 10.963, "c": 12.541}, "sites": [["Ag", "16f", 0.125, 0.4263, 0.125], ["S", "8a", 0.125, 0.125, 0.125], ["O", "32h", 0.0267, 0.2955, 0.4436]], "relaxed_in": "r²SCAN", "starting_structure": "a measured one from the Crystallography Open Database"}, "values": {"host_band_gap_eV": 3.01, "stable_charges": [1, 0], "further_charges_may_be_stable": true, "transition_levels": [{"charges": "+1/0", "above_valence_band_eV": null, "below_conduction_band_eV": null}]}, "ground_state": {"method": "r²SCAN", "program": "our DFT code", "energy_above_hull_meV_per_atom": 0, "magnetic_order": "none"}, "notes_on_the_results": {"notes": ["VASP then ran HSE06 on three of the defect's structures and on the perfect cell, with the atoms held. Those are the states that were stable in r²SCAN or might become so, and the hybrid hasn't tested any other charge. The valence-band top is the perfect cell's highest level, moved by r²SCAN's step from its k-point to the true top, and the gap of 3.0 eV is HSE06's by our DFT code.", "As the Fermi level rises through the gap, the defect's charge goes from +1 to 0. (+1/0) isn't settled: at a charge of 0, the study in r²SCAN, with self-interaction taken out, traps its electron, and the hybrid binds it less than that study does, and by under 0.6 eV if at all, on a structure from that study. Whatever that state's energy, the charges +1 and −1 cross 3.00 eV above the valence-band top and 0.01 eV below the conduction-band bottom, so the donor level is at least that deep. It isn't known whether the defect can turn negative.", "Counting from the valence-band top, the study from r²SCAN's energies, in the same gap, has (+1/0) at 2.65 eV. That study's energy at a charge of 0 isn't plain r²SCAN's, whose self-interaction tends to spread a carrier. The trapped electron's energy is taken from its orbital, as calculated in the same structure without that carrier. Not all of that study's levels are settled.", "At a charge of +1, it has 6 O at 2.29 to 2.48 Å, where Ag had 6 O at 2.36 to 2.71 Å.", "With self-interaction taken out, the study in r²SCAN traps an electron 0.36 eV from the conduction-band bottom, at a charge of 0. Methods can differ by half an eV or more on such a carrier, even on one structure.", "At a charge of −1 the extra electrons spread widely from each of the search's usual starting structures that settled in PBEsol, whose conduction band lies too low. So four distorted starting structures were relaxed again at a k-point where that band lies 1.09 eV higher. The lowest structure that kept those electrons localised was relaxed in r²SCAN at the usual k-point, and kept them there too.", "These further numbers aren't settled. A state at a charge of 0 isn't counted, since a carrier is bound less than in r²SCAN with its self-interaction taken out. If it is counted, then by HSE06's own states, at +1, 0 and −1, (+1/0) lies 0.07 eV inside the conduction band.", "No starting structure put a second electron into the first one's distortion, so a state with two may lie lower than any here, which would deepen its level or add one.", "HSE06 often makes so wide a gap too narrow, by a few tenths of an eV or, in the widest, by over 2 eV, so levels may lie further from one edge or both than is given, and one just inside the true gap may be missed.", "The remaining notes are on the crystal's structure and ground state.", "Its cell's b ends 7% longer than in the measured structure from which it began, which is beyond the usual error."]}, "run_times": {"this_property": ["Our DFT code, r²SCAN single point (14 atoms, 4×4×4 k-mesh): 10 s on 4 vCPUs (AMD EPYC).", "Our DFT code, HSE06 single point with band energies (14 atoms, 4×4×4 k-mesh, bands at 1 k-point): 40 s on 16 vCPUs (AMD EPYC).", "Our DFT code, r²SCAN single point with band energies (14 atoms, 162 k-points, bands at 4 k-points): 15 s on 4 vCPUs (AMD EPYC).", "Our DFT code, r²SCAN DFPT Γ-point phonons, permittivity and Born charges with their ground state (14 atoms, 96 k-points, further k-points of its own for the field's response): 38 s on 16 vCPUs (AMD EPYC).", "pydefect, finite-size charge corrections, 16 runs: 2 to 4 s each on 4 vCPUs (Intel Xeon), summing to 38 s.", "Its runs, timed or not, include those on the perfect crystal, and the semilocal search for the defect's structures."]}}